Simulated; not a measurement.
{"formula": "Cu2O(AsO4)", "space_group": "Pc", "property": "relaxed structure and formation energy", "method": {"name": "r²SCAN", "program": "dft", "known_error": "On oxides and halides in our tests, it missed measured formation enthalpies by 0.07 eV per atom and volumes by 1% on average. Its competing phases and elements may have used any of our builds. Put on one zero, their energies agreed within 0.13 meV per atom in nine of ten, but about one magnetic run in fifty ended in another state."}, "notes": ["A learned potential took the relaxation's first steps, and DFT finished it. No distortion of lower symmetry was looked for, except any that an order of spins or orbitals brings, so the crystal may be unstable against one.", "The hull is built from a list of measured and predicted phases of these elements, in the same method. Most of those were relaxed by a learned potential and then loosely by DFT, which in a few left the potential's cell as it was.", "In our tests the cohesive energies of 22 transition metals missed by 0.4 eV per atom on average, and a compound carries its elements' errors in proportion.", "A label such as Cu1 counts that element's sites, in the structure's order.", "The formation energy is relative to fcc Cu, black As (not its usual form) and O₂ molecules.", "r²SCAN can choose the wrong magnetic order, or give one to a crystal that really has none."], "caution": "Some of these results are doubtful; see the notes after them.", "values": {"formation_energy_eV_per_atom": -0.937, "energy_above_hull_meV_per_atom": 36, "cohesive_energy_eV_per_atom": 4.05, "band_gap_eV": 0.08, "gap_is_direct": false, "least_direct_gap_eV": 0.23, "density_g_per_cm3": 4.75, "volume_Å3_per_atom": 12.31, "magnetic_order": "antiferromagnetic", "kind_of_order_is_decided_in_this_method": true, "net_moment_μB_per_formula_unit": 0.0, "dimensions_of_bonding": 3, "is_polar": true, "nearest_neighbours_Å": {"As–O": 1.65, "Cu–O": 1.83}, "neighbours": {"Cu1 and Cu4": "5 O at 1.85 to 2.15 Å [distorted CuO₅ square pyramid]", "Cu2": "6 O at 1.88 to 2.32 Å [CuO₆ octahedron, uneven bonds, angles 79 to 102°]", "Cu3": "6 O (4 at 1.83 to 1.91 and 2 at 2.37 to 2.40 Å) [CuO₆ octahedron, uneven bonds, angles 82 to 98°]", "As1 and As2": "4 O at 1.65 to 1.73 Å [AsO₄ tetrahedron, angles 106 to 114°]", "O1 and O4": "3 Cu at 1.83 to 1.92 Å", "O2, O3 and O5": "1 As at 1.65 to 1.70 Å and 2 Cu (1 at 1.94 to 2.11 and 1 at 2.32 to 2.40 Å)", "O6, O7, O8, O9 and O10": "1 As at 1.70 to 1.73 Å and 2 Cu at 1.90 to 2.15 Å"}, "shortest_distances_of_other_pairs_Å": {"Cu–Cu": 2.85}, "lowest_mixture_of_other_formulas": [{"formula": "Cu3(AsO4)2", "space_group": "P-1", "share_of_atoms": 0.812, "formation_energy_eV_per_atom": -1.077, "structure_is_from": "the Materials Project"}, {"formula": "Cu3O4", "space_group": "P2_1/c", "share_of_atoms": 0.146, "formation_energy_eV_per_atom": -0.668, "structure_is_by_analogy": true}, {"formula": "O2", "space_group": "C2/m", "share_of_atoms": 0.042, "formation_energy_eV_per_atom": -0.028, "structure_is_from": "the Materials Project"}], "energy_above_that_mixture_meV_per_atom": 36}, "measured": ["Measured on Cu2AsO5 (Pnnm): volume 13.06 Å³/atom (diffraction)."], "structure": {"cell": {"a": 5.791, "b": 8.441, "c": 9.88, "beta": 125.33}, "sites": [["Cu", "2a", 0, 0.1374, 0], ["Cu", "2a", 0.064, 0.2587, 0.3542], ["Cu", "2a", 0.5583, 0.247, 0.3574], ["Cu", "2a", 0.6396, 0.358, 0.7089], ["As", "2a", 0.0337, 0.4937, 0.0958], ["As", "2a", 0.5883, 0.0013, 0.6139], ["O", "2a", 0.1888, 0.1825, 0.2233], ["O", "2a", 0.2392, 0.0382, 0.5249], ["O", "2a", 0.382, 0.4782, 0.1844], ["O", "2a", 0.444, 0.3243, 0.4836], ["O", "2a", 0.6669, 0.0095, 0.9778], ["O", "2a", 0.6743, 0.1747, 0.2218], ["O", "2a", 0.797, 0.1442, 0.7584], ["O", "2a", 0.8416, 0.3527, 0.948], ["O", "2a", 0.9347, 0.3251, 0.4979], ["O", "2a", 0.9447, 0.4778, 0.2318]], "relaxed_in": "r²SCAN", "before_relaxation": {"source": "a calculated one from the Materials Project", "space_group": "P2_1/c", "cell": {"a": 5.771, "b": 8.554, "c": 9.846, "beta": 125.37}, "sites": [["Cu", "4e", 0.1775, 0.1088, 0.1466], ["Cu", "4e", 0.2516, 0.5014, 0.9997], ["As", "4e", 0.2262, 0.7472, 0.7409], ["O", "4e", 0.0276, 0.6043, 0.5936], ["O", "4e", 0.1325, 0.5751, 0.1381], ["O", "4e", 0.1391, 0.7449, 0.876], ["O", "4e", 0.3728, 0.0674, 0.3689], ["O", "4e", 0.4209, 0.2219, 0.6694]]}}, "notes_on_the_results": {"notes": ["The crystal's relaxation began in space group P2_1/c with 32 atoms in the primitive cell, and didn't keep that symmetry.", "Through their 5 O, Cu1 and Cu4 each share an edge with 1 Cu, and corners with 4 Cu (Cu–O–Cu 119 to 133°) and 4 As. Through their 6 O, Cu2 and Cu3 each share edges with 2 Cu, and corners with 4 Cu (Cu–O–Cu 119 to 133°) and 4 As. Through its 4 O, each As shares corners with 8 Cu.", "Another structure of this formula, one from the Materials Project in space group P2_1/c, lies 2 meV per atom above the crystal, which counts as a tie, and has nearly the same volume.", "The band gap is indirect, from Γ to a point near k = (0.2, 0.47, −0.64). The least direct gap lies at a point near k = (0.02, 0.31, 0.15). Here k is in the reciprocal axes of the conventional cell.", "Without a U, the gap in r²SCAN of a compound with moments on an open d shell can be several times too narrow."]}, "run_times": {"relaxation_and_ground_state": ["The learned potential PET-MAD, first guess at the structure, which DFT may not use (32 atoms): 14 s on 4 vCPUs (AMD EPYC).", "r²SCAN single point, 74 runs: from 10 s (32 atoms, 54 k-points, light settings) to 3.4 min (32 atoms, 240 k-points, spin-polarised) on 16 vCPUs, summing to 54 min.", "r²SCAN relaxation, 5 runs (32 atoms, spin-polarised): from 63 s (54 k-points, 6 steps) to 4.4 min (112 k-points, 10 steps) on 16 vCPUs (AMD EPYC), summing to 12 min.", "r²SCAN single point, 2 runs (32 atoms, spin-polarised, light settings): 64 s (48 k-points) and 77 s (54 k-points) on 16 vCPUs (AMD EPYC).", "r²SCAN single point with band energies, 2 runs (32 atoms, 240 k-points, spin-polarised): 3.9 min (bands at 74 k-points) and 7.1 min (bands at 320 k-points) on 16 vCPUs (AMD EPYC).", "Together these used 21 vCPU-hours."]}}